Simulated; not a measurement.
{"formula": "YCl2", "space_group": "R3m", "property": "relaxed structure and formation energy", "method": {"name": "r²SCAN+rVV10", "program": "dft", "known_error": "On layered crystals in our tests, it missed measured formation enthalpies by 0.08 eV per atom and volumes by 1.9% on average. Its competing phases and elements may have used any of our builds. Put on one zero, their energies agreed within 0.13 meV per atom in nine of ten, but about one magnetic run in fifty ended in another state."}, "notes": ["A learned potential took the relaxation's first steps, and DFT finished it. No distortion of lower symmetry was looked for, except any that an order of spins or orbitals brings, so the crystal may be unstable against one.", "The hull is built from a list of measured and predicted phases of these elements, in the same method. Most of those were relaxed by a learned potential and then loosely by DFT, which in a few left the potential's cell as it was.", "In our tests the cohesive energies of 22 transition metals missed by 0.4 eV per atom on average, and a compound carries its elements' errors in proportion.", "A label such as Cl1 counts that element's sites, in the structure's order.", "Without a U, the gap in r²SCAN+rVV10 of a compound with moments on an open d shell can be several times too narrow.", "r²SCAN+rVV10 can choose the wrong magnetic order, or give one to a crystal that really has none."], "caution": "Some of these results are doubtful; see the notes after them.", "structure": {"cell": {"a": 3.696, "c": 19.322}, "sites": [["Y", "3a", 0, 0, 0], ["Cl", "3a", 0, 0, 0.2441], ["Cl", "3a", 0, 0, 0.4225]], "relaxed_in": "r²SCAN+rVV10", "before_relaxation": {"source": "a calculated one from the Alexandria database", "space_group": "R3m", "cell": {"a": 3.741, "c": 21.808}, "sites": [["Y", "3a", 0, 0, 0], ["Cl", "3a", 0, 0, 0.2542], ["Cl", "3a", 0, 0, 0.4124]]}}, "values": {"formation_energy_eV_per_atom": -2.414, "energy_above_hull_meV_per_atom": 33, "cohesive_energy_eV_per_atom": 4.74, "band_gap_eV": 0.36, "gap_is_direct": false, "least_direct_gap_eV": 1.47, "density_g_per_cm3": 3.48, "volume_Å3_per_atom": 25.4, "magnetic_order": "ferromagnetic", "kind_of_order_is_decided_in_this_method": false, "net_moment_μB_per_formula_unit": 1.0, "dimensions_of_bonding": 2, "is_polar": true, "nearest_neighbours_Å": {"Y–Cl": 2.74}, "neighbours": {"Y": "6 Cl at 2.74 Å and 6 Y at 3.70 Å [YCl₆ trigonal prism]", "Cl1": "3 Y at 2.74 Å", "Cl2": "3 Y at 2.74 Å"}, "lowest_mixture_of_other_formulas": [{"formula": "Y2Cl3", "space_group": "C2/m", "share_of_atoms": 0.556, "formation_energy_eV_per_atom": -2.239, "structure_is_from": "the Materials Project"}, {"formula": "YCl3", "space_group": "Cmcm", "share_of_atoms": 0.444, "formation_energy_eV_per_atom": -2.705, "structure_is_from": "our own calculations"}], "energy_above_that_mixture_meV_per_atom": 33}, "notes_on_the_results": {"notes": ["Another state ties with parallel spins, which are shown by convention.", "Through its 6 Cl, Y shares edges with 6 Y.", "The strongest bonds, judged by their lengths, form layers, and the shortest contact between those is Cl–Cl at 3.68 Å.", "The formation energy is relative to hcp Y (ferromagnetic in r²SCAN+rVV10, unlike the real metal; the moments lower that metal by about 40 meV per Y atom) and Cl₂ molecules.", "The YCl₃ in the mixture lies 29 meV per atom below a measured form, which is in space group C2/m (COD 1528118).", "Another structure of this formula, one built by analogy with a form of PmCl₂, in space group P4_2/mnm, lies 138 meV per atom above the crystal.", "The magnetic order is undecided, since the lowest states are too close to rank with confidence.", "The gap depends on the order: in r²SCAN+rVV10 and on the same k-points, another state, with opposed spins and no net moment, has a gap that is 0.31 eV wider.", "The band gap runs from the top of the valence bands at the zone-boundary point k = (0, 0, 1.5) in the majority spin to the bottom of the conduction bands at the zone-boundary point k = (0, 0.5, 1) in the other. The least direct gap within one spin lies at the zone-boundary point k = (0, 0, 1.5). Here k is in the reciprocal axes of the conventional cell."]}, "run_times": {"relaxation_and_ground_state": ["The learned potential PET-MAD, first guess at the structure, which DFT may not use (3 atoms): 19 s on 4 vCPUs (AMD EPYC).", "r²SCAN+rVV10 single point, 14 runs: from 3 s (3 atoms, 196 k-points, light settings) to 7 s (6 atoms, 128 k-points, spin-polarised, light settings) on 4 vCPUs (AMD EPYC), summing to 74 s.", "r²SCAN+rVV10 single point, 3 runs (12 atoms, 64 k-points, spin-polarised, light settings): 7 s each on 16 vCPUs, summing to 21 s.", "r²SCAN+rVV10 relaxation, 3 runs (3 atoms, spin-polarised): from 8 s (500 k-points, 2 steps) to 15 s (256 k-points, 7 steps) on 4 vCPUs (AMD EPYC), summing to 31 s.", "r²SCAN+rVV10 relaxation (6 atoms, 256 k-points, spin-polarised, 3 steps): 9 s on 16 vCPUs (Intel Xeon).", "r²SCAN+rVV10 single point with band energies, 3 runs (3 atoms, 512 k-points, spin-polarised): from 6 s (bands at 22 k-points) to 11 s (bands at 180 k-points) on 4 vCPUs (AMD EPYC), summing to 24 s.", "Together these used 18 vCPU-minutes."]}}